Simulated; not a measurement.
{"formula": "Rb2CO3", "space_group": "P2_1/c", "property": "relaxed structure and ground state", "method": {"name": "r²SCAN", "program": "VASP 6.6.1", "in_general": "The crystal is relaxed with density functional theory in VASP, a plane-wave PAW code, using r²SCAN, a meta-GGA functional, with spin. DFT starts from a learned potential's guess (PET-MAD or PET-OMat) where that lies near the starting structure, and from the starting structure too where the guess goes far. A few collinear magnetic orders are tried wherever a moment survives, and the relaxation keeps the starting symmetry unless such an order lowers it. All this is at 0 K, for perfectly ordered crystals, without zero-point energy, spin–orbit coupling, a Hubbard U or long-range dispersion forces. VASP gives the energies, forces and stresses, and our own optimiser moves the atoms and the cell, with the stress corrected for the finite cutoff."}, "values": {"volume_Å3_per_atom": 18.01, "density_g_per_cm3": 3.55, "formation_energy_eV_per_atom": -1.884, "cohesive_energy_eV_per_atom": 4.81, "band_gap_eV": 4.13, "least_direct_gap_eV": 4.13, "magnetic_order": "none"}, "structure": {"cell": {"a": 5.865, "b": 10.017, "c": 7.435, "beta": 98.26}, "sites": [["Rb", "4e", 0.2371, 0.2244, 0.474], ["Rb", "4e", 0.2598, 0.5826, 0.3122], ["C", "4e", 0.252, 0.5819, 0.7394], ["O", "4e", 0.0885, 0.6324, 0.8168], ["O", "4e", 0.2383, 0.0402, 0.1815], ["O", "4e", 0.4298, 0.6531, 0.7161]], "relaxed_in": "r²SCAN", "starting_structure": "a measured one from the Crystallography Open Database", "before_relaxation": {"space_group": "P2_1/c", "cell": {"a": 5.875, "b": 10.129, "c": 7.307, "beta": 97.29}, "sites": [["Rb", "4e", 0.2386, 0.2344, 0.4765], ["Rb", "4e", 0.2568, 0.5824, 0.2965], ["C", "4e", 0.2623, 0.5824, 0.7557], ["O", "4e", 0.1015, 0.6343, 0.8344], ["O", "4e", 0.2449, 0.0373, 0.1994], ["O", "4e", 0.4406, 0.6501, 0.7333]]}}, "measured": ["Measured at an unlisted temperature: a = 5.875 Å, b = 10.129 Å, c = 7.307 Å and β = 97.29° (Chemistry - A European Journal 11, 1119, 2005; COD 1536449). The relaxed volume is 0.2% larger. In the measured cell, the relaxed fractional coordinates put every atom within 0.15 Å of its measured place."], "notes_on_the_results": {"notes": ["Relaxed Rb₂CO₃: space group P2_1/c, 24 atoms in the primitive cell, 18.01 Å³ per atom, 3.55 g/cm³", "Neighbours: Rb1 has 6 O at 2.79 to 3.03 Å [RbO₆ octahedron, angles 80 to 112°]. Rb2 has 9 O (8 at 2.95 to 3.11 and 1 at 3.71 Å), 4 C (1 at 3.18, 1 at 3.37 and 2 at 3.40 Å) and 3 Rb (1 at 3.64, 1 at 3.69 and 1 at 3.79 Å) [1 more O at 4.05 Å]. C has 3 O (1 at 1.29 and 2 at 1.30 Å) and 1 Rb at 3.18 Å. O1 has 1 C at 1.29 Å and 5 Rb (1 at 2.79, 3 at 3.03 and 1 at 3.71 Å). O2 has 1 C at 1.30 Å and 5 Rb at 2.82 to 3.03 Å. O3 has 1 C at 1.30 Å and 5 Rb at 2.85 to 3.11 Å.", "DFT ends in this structure both from the starting structure and from a learned potential's guess.", "Formation energy: −1.884 eV per atom, from bcc Rb (space group Im-3m), graphite (space group P6_3/mmc) and O₂ molecules.", "Cohesive energy: 4.81 eV per atom, from free atoms. The elements' own are Rb 0.75, C 7.61, O 2.81.", "Magnetism: no moments survive from a start with parallel spins.", "Band gap (r²SCAN): 4.13 eV, direct, at Γ."]}, "run_times": {"this_calculation": ["VASP, r²SCAN single point, 2 runs (24 atoms, 12 k-points, spin-polarised, light settings): 49 to 66 min each on 4 vCPUs (AMD EPYC).", "VASP, r²SCAN single point (24 atoms, 48 k-points): 2.7 min on 16 vCPUs (AMD EPYC).", "The learned potential PET-OMat, finite-difference Hessian to precondition DFT's relaxation, 2 runs (24 atoms): 10 to 11 s each on 4 vCPUs (Intel Xeon).", "VASP, r²SCAN relaxation, 2 runs (24 atoms): 6.0 min (12 k-points, 4 steps) and 12 min (8 k-points, 7 steps) on 16 vCPUs.", "VASP, r²SCAN single point with band energies (24 atoms, 24 k-points, bands at 101 k-points): 12 min on 16 vCPUs (AMD EPYC).", "Together these used 16 vCPU-hours."]}}